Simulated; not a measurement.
{"material": "amorphous Zr₀.₈Er₀.₂O₁.₉ on monolayer MoS₂", "family": "amorphous insulators on monolayer channels", "design": {"channel": "MoS2", "host": "Zr", "guest": "Er", "share": 0.2, "nitrogen": 0}, "what": "one periodic stack of amorphous Zr₀.₈Er₀.₂O₁.₉ and monolayer MoS₂, with two interfaces", "formula": "Er8Mo12Zr32H8O80S24", "method": "A stack is periodic, with one perfect trigonal prismatic sheet of 12 formula units between the two faces of a film of the insulator. The film was melted and quenched alone by the learned potential PET-MAD, with every mass set to 25 u, and four hydrogens on each face, which extra anions balance (two H₂O in an oxide). Restraints kept it within 21 Å, the anions apart, and each hydrogen on an anion near its face. That potential, with D3's dispersion, laid the sheet on the film and set the stack's height. Then r²SCAN+rVV10 relaxed its atoms for up to about eight steps at Γ, and r²SCAN at one other k-point lined up the sheet and the film's middle by the potentials at their atoms. The insulator's edges are medians over 6 cells of the glass alone, which PET-MAD quenched and r²SCAN relaxed. They are from PBE0 with 1/ε∞ of exact exchange, in one snapshot of PET-MAD's zero-point and 300 K vibrations. The sheet is cut from the 2H crystal, as r²SCAN+rVV10 relaxes that. Its edges are the free sheet's in HSE06, each moved as spin–orbit coupling moves r²SCAN's. The code is our DFT code, but for the crystal, the spin–orbit shifts and the glass's ε∞, which are VASP's.", "check_against_measurements": {"summary": "This method failed its check, against 20 barriers for holes by photoemission on MoS₂ and WS₂ of one or more layers. A change of insulator was 1.31 eV off (root mean square), where 0.5 was allowed and predicting no change gives 1.28. The values were 1.0 eV off, and the worst, one each of TiO₂ and ZnO, 2.5 eV. Three changes of channel on silica were 0.95 eV off, against 0.57. Six conduction edges by internal photoemission were from 0.4 eV too low to 1.4 eV too high. These figures are from before hydrogen was tethered to the anions in the melt. The channel's gap, which the barrier for electrons subtracts, is unchecked, as are the density, the permittivity and the bonds.", "properties": {}}, "known_limit": "Where our DFT code holds a lanthanide's 4f shell in the core, it uses pslibrary's PAW files with an added f projector. That projector was set by agreement with VASP, so a repeat in VASP isn't wholly independent.", "caveats": ["The barriers rest on the dipoles of the film's faces, which the potential and the assumed amount of hydrogen set, and the standard errors leave that out. The potential feels no long-range field, and nothing keeps a film unpolarised. So a stack's barriers are for the film's middle, between faces whose own can differ by 2 eV. An insulator that is grown on a sheet may meet it quite differently, and its screening of the sheet's gap isn't included.", "A stack has a gap if r²SCAN gives it over 0.3 eV at its one k-point. The others are averaged in, and the mean is unsound if they are the majority.", "The learned potential treated Er as Y. DFT has Er with its 4f shell in the core, so the edges leave out any 4f levels.", "By our own rule, a cell is partly crystallised if its cations' strongest Bragg peak is over half a perfect crystal's. Glassy ones have 0.15 to 0.4 of it, and some lie between.", "The hybrid's gaps of these glasses can miss those of real films by about 2 eV either way. Silica's is 9.9 eV against a measured 8.9 (Afanas'ev and Stesmans, 2000).", "The quick quench leaves defects in some films, such as molecules of water, or silicon with under four anions."], "against_photoemission": "This very pair wasn't compared. In the check's ZrO₂ on monolayer MoS₂, the barrier for holes is 1.51 eV below one group's measured value. In the check's ZrO₂ on multilayer MoS₂, the barrier for holes is 0.23 eV above one group's measured value. Those two groups' measurements conflict by about 1.7 eV, once the calculated change with thickness is allowed for. This design may miss by another amount.", "this_stack": {"electron_barrier_ev": 3.016, "hole_barrier_ev": 0.487, "r2scan_gap_at_one_k_point_ev": 1.586}, "mean_of_all_stacks": {"electron_barrier_ev": 2.247, "hole_barrier_ev": 1.257, "percent_with_a_gap": 100.0}, "partly_crystallised": false, "strongest_bragg_peak_of_the_cations": 0.207, "closest_pair_across_without_hydrogen": {"atoms": "S–O", "angstrom": 3.14}, "hydrogens_on_no_anion": 0, "oxygens_with_two_or_more_hydrogens": 1, "quench_ps": 14.1, "structure_from_learned_potential": {"lattice_angstrom": [[11.0, 0.0, 0.0], [-5.5, 9.526, 0.0], [0.0, 0.0, 24.733]], "sites_fractional": [["Mo", 0.1392, 0.6588, 0.0591], ["S", 0.8077, 0.3256, 0.9962], ["S", 0.8057, 0.3265, 0.1224], ["Mo", 0.307, 0.9946, 0.0588], ["S", 0.9736, 0.6593, 0.996], ["S", 0.972, 0.6577, 0.1204], ["Mo", 0.1407, 0.1594, 0.06], ["S", 0.807, 0.827, 0.997], ["S", 0.8079, 0.826, 0.1226], ["Mo", 0.3065, 0.4924, 0.0607], ["S", 0.9739, 0.1597, 0.9973], ["S", 0.974, 0.1592, 0.1233], ["Mo", 0.4726, 0.8266, 0.0595], ["S", 0.139, 0.4914, 0.9979], ["S", 0.1398, 0.4938, 0.1231], ["Mo", 0.4741, 0.3259, 0.0597], ["S", 0.1406, 0.9944, 0.9962], ["S", 0.1409, 0.993, 0.1224], ["Mo", 0.641, 0.659, 0.0599], ["S", 0.3069, 0.3262, 0.9974], ["S", 0.3075, 0.3257, 0.123], ["Mo", 0.8072, 0.9932, 0.06], ["S", 0.4735, 0.6594, 0.9976], ["S", 0.4752, 0.6615, 0.1231], ["Mo", 0.6397, 0.1608, 0.0591], ["S", 0.3063, 0.8261, 0.9965], ["S", 0.3036, 0.8273, 0.1211], ["Mo", 0.8058, 0.4915, 0.0587], ["S", 0.4743, 0.1608, 0.9962], ["S", 0.4734, 0.1599, 0.1222], ["Mo", 0.9746, 0.8268, 0.0591], ["S", 0.6396, 0.4925, 0.9965], ["S", 0.6409, 0.4925, 0.1224], ["Mo", 0.9728, 0.3256, 0.0604], ["S", 0.6403, 0.9931, 0.9968], ["S", 0.6393, 0.9946, 0.1216], ["O", 0.0717, 0.9489, 0.6378], ["Zr", 0.5535, 0.1203, 0.701], ["Er", 0.6894, 0.8243, 0.3916], ["O", 0.766, 0.6195, 0.7798], ["O", 0.4383, 0.6862, 0.8097], ["O", 0.7599, 0.5243, 0.3132], ["O", 0.1672, 0.2217, 0.5571], ["O", 0.3849, 0.877, 0.8678], ["O", 0.2455, 0.7644, 0.7742], ["O", 0.7048, 0.8342, 0.7883], ["Zr", 0.8236, 0.1999, 0.4049], ["O", 0.0632, 0.8352, 0.8558], ["Zr", 0.2519, 0.9126, 0.4733], ["O", 0.0563, 0.5662, 0.6885], ["O", 0.3407, 0.0836, 0.5351], ["Zr", 0.5696, 0.6134, 0.7908], ["Zr", 0.7409, 0.2146, 0.5948], ["O", 0.6656, 0.1848, 0.354], ["O", 0.7945, 0.7941, 0.5867], ["Zr", 0.3068, 0.3468, 0.727], ["Zr", 0.5359, 0.9061, 0.811], ["Zr", 0.388, 0.9832, 0.5919], ["O", 0.7457, 0.9847, 0.2394], ["O", 0.8171, 0.6432, 0.5069], ["Zr", 0.5648, 0.7827, 0.2676], ["O", 0.6574, 0.3707, 0.437], ["O", 0.0614, 0.7209, 0.3418], ["Zr", 0.4735, 0.9816, 0.3747], ["O", 0.0155, 0.3797, 0.8688], ["Zr", 0.8932, 0.7342, 0.3147], ["Zr", 0.2595, 0.9173, 0.8275], ["Er", 0.6402, 0.8452, 0.6343], ["O", 0.0582, 0.6888, 0.4511], ["O", 0.7974, 0.5641, 0.6608], ["O", 0.5693, 0.0835, 0.5346], ["O", 0.4291, 0.5744, 0.2725], ["Zr", 0.2437, 0.455, 0.3073], ["Zr", 0.2669, 0.751, 0.6905], ["O", 0.0966, 0.2076, 0.6881], ["Zr", 0.6451, 0.6587, 0.5293], ["O", 0.3039, 0.2711, 0.4209], ["O", 0.3138, 0.8096, 0.4127], ["Zr", 0.0869, 0.0148, 0.7122], ["Zr", 0.2471, 0.1238, 0.3592], ["O", 0.578, 0.0201, 0.6304], ["Zr", 0.8201, 0.0354, 0.7544], ["O", 0.3293, 0.1214, 0.8629], ["Zr", 0.9067, 0.5957, 0.7307], ["Zr", 0.1322, 0.6209, 0.3877], ["O", 0.7412, 0.7968, 0.3018], ["O", 0.4228, 0.8438, 0.2344], ["O", 0.3331, 0.9903, 0.3249], ["O", 0.6122, 0.9784, 0.733], ["O", 0.0019, 0.7523, 0.2381], ["O", 0.9527, 0.2776, 0.6107], ["O", 0.8492, 0.9733, 0.6823], ["O", 0.1931, 0.6094, 0.3041], ["Er", 0.9628, 0.7367, 0.5925], ["Er", 0.9856, 0.0821, 0.6011], ["O", 0.5407, 0.2265, 0.6278], ["O", 0.46, 0.0562, 0.7852], ["Zr", 0.6659, 0.9753, 0.5071], ["Er", 0.872, 0.4769, 0.4828], ["O", 0.1997, 0.4482, 0.7431], ["Zr", 0.5219, 0.2482, 0.4998], ["O", 0.2022, 0.7756, 0.6154], ["Zr", 0.893, 0.8082, 0.8169], ["O", 0.5613, 0.7871, 0.5464], ["O", 0.8426, 0.7474, 0.3923], ["Er", 0.2099, 0.8064, 0.2737], ["Zr", 0.2069, 0.6215, 0.563], ["Zr", 0.013, 0.357, 0.6838], ["O", 0.7947, 0.8824, 0.4767], ["O", 0.0442, 0.325, 0.2661], ["O", 0.1811, 0.2436, 0.3192], ["O", 0.7066, 0.351, 0.5444], ["O", 0.2675, 0.1498, 0.7503], ["O", 0.9515, 0.4198, 0.4032], ["O", 0.5524, 0.6309, 0.4448], ["O", 0.9134, 0.247, 0.7573], ["O", 0.3512, 0.9708, 0.6797], ["O", 0.9778, 0.0066, 0.7863], ["O", 0.4477, 0.272, 0.3329], ["Zr", 0.3596, 0.458, 0.4483], ["Zr", 0.637, 0.3557, 0.3555], ["O", 0.2536, 0.5039, 0.3879], ["O", 0.1358, 0.9719, 0.4231], ["O", 0.283, 0.5023, 0.8887], ["O", 0.016, 0.807, 0.7433], ["O", 0.6716, 0.3168, 0.8457], ["O", 0.2191, 0.4944, 0.6196], ["Er", 0.9595, 0.0844, 0.2904], ["O", 0.0102, 0.5578, 0.5546], ["O", 0.3609, 0.326, 0.6514], ["O", 0.6342, 0.9844, 0.4258], ["O", 0.7265, 0.0713, 0.8318], ["O", 0.3299, 0.828, 0.5298], ["Zr", 0.4959, 0.2579, 0.8091], ["O", 0.4619, 0.4027, 0.5134], ["O", 0.948, 0.4961, 0.7893], ["O", 0.5176, 0.5328, 0.7156], ["Zr", 0.9477, 0.8294, 0.4614], ["O", 0.4287, 0.4018, 0.8066], ["O", 0.08, 0.873, 0.5248], ["O", 0.5688, 0.3089, 0.7308], ["O", 0.2785, 0.5115, 0.5135], ["Er", 0.1826, 0.5506, 0.815], ["O", 0.5528, 0.5461, 0.5991], ["O", 0.8211, 0.2045, 0.4836], ["O", 0.4316, 0.0862, 0.4355], ["O", 0.7774, 0.0413, 0.5753], ["O", 0.7753, 0.2689, 0.6763], ["O", 0.0565, 0.9635, 0.3111], ["O", 0.7206, 0.6938, 0.8707], ["O", 0.5263, 0.84, 0.3362], ["O", 0.4249, 0.7416, 0.6679], ["Zr", 0.5833, 0.4262, 0.656], ["Zr", 0.8468, 0.3014, 0.8286], ["Zr", 0.3151, 0.3965, 0.5796], ["O", 0.8771, 0.0727, 0.3697], ["H", 0.4367, 0.8765, 0.1976], ["H", 0.7264, 0.0416, 0.2152], ["H", 0.9585, 0.6943, 0.2068], ["H", 0.9988, 0.3708, 0.2497], ["H", 0.7066, 0.7393, 0.9014], ["H", 0.2048, 0.4442, 0.9125], ["H", 0.2614, 0.1461, 0.8751], ["H", 0.3628, 0.5642, 0.9107]]}, "structure_after_r2scan": {"lattice_angstrom": [[11.0, 0.0, 0.0], [-5.5, 9.526, 0.0], [0.0, 0.0, 24.733]], "sites_fractional": [["Mo", 0.0988, 0.652, 0.0559], ["S", 0.7662, 0.3183, 0.992], ["S", 0.7658, 0.3193, 0.1187], ["Mo", 0.2653, 0.9856, 0.0559], ["S", 0.9326, 0.6522, 0.9921], ["S", 0.9303, 0.6505, 0.1178], ["Mo", 0.0986, 0.1517, 0.0564], ["S", 0.7654, 0.8192, 0.9928], ["S", 0.766, 0.8186, 0.1192], ["Mo", 0.2655, 0.4853, 0.0567], ["S", 0.9323, 0.1519, 0.9928], ["S", 0.9321, 0.1525, 0.1194], ["Mo", 0.4319, 0.8196, 0.0562], ["S", 0.0997, 0.4858, 0.9933], ["S", 0.0984, 0.4855, 0.1196], ["Mo", 0.4323, 0.3186, 0.0563], ["S", 0.0991, 0.9861, 0.9926], ["S", 0.0984, 0.9847, 0.1193], ["Mo", 0.5994, 0.6519, 0.056], ["S", 0.2651, 0.3178, 0.9936], ["S", 0.2656, 0.3183, 0.1197], ["Mo", 0.7656, 0.9856, 0.0561], ["S", 0.4326, 0.6529, 0.9938], ["S", 0.4332, 0.6531, 0.1195], ["Mo", 0.5994, 0.1525, 0.0557], ["S", 0.2652, 0.8188, 0.9927], ["S", 0.2642, 0.8189, 0.1192], ["Mo", 0.7649, 0.4847, 0.055], ["S", 0.4328, 0.1524, 0.9931], ["S", 0.4326, 0.1518, 0.1192], ["Mo", 0.9324, 0.8189, 0.0556], ["S", 0.5976, 0.4847, 0.9923], ["S", 0.5996, 0.4854, 0.119], ["Mo", 0.9325, 0.3189, 0.0559], ["S", 0.5989, 0.9854, 0.9926], ["S", 0.5992, 0.9866, 0.1189], ["O", 0.0676, 0.9463, 0.637], ["Zr", 0.5657, 0.1268, 0.7046], ["Er", 0.6947, 0.8267, 0.3937], ["O", 0.7925, 0.6258, 0.7694], ["O", 0.4641, 0.6921, 0.8105], ["O", 0.7743, 0.5278, 0.3139], ["O", 0.158, 0.2098, 0.5602], ["O", 0.4115, 0.8839, 0.8726], ["O", 0.2841, 0.7782, 0.7774], ["O", 0.7362, 0.8431, 0.7936], ["Zr", 0.836, 0.2056, 0.4069], ["O", 0.0879, 0.8445, 0.8522], ["Zr", 0.2585, 0.9166, 0.4756], ["O", 0.088, 0.5679, 0.6876], ["O", 0.3482, 0.0868, 0.5369], ["Zr", 0.5951, 0.6207, 0.7896], ["Zr", 0.7441, 0.2152, 0.6004], ["O", 0.676, 0.1905, 0.3565], ["O", 0.8004, 0.8031, 0.5874], ["Zr", 0.339, 0.347, 0.7298], ["Zr", 0.5601, 0.9113, 0.8124], ["Zr", 0.3895, 0.9868, 0.5937], ["O", 0.7504, 0.9879, 0.2405], ["O", 0.8294, 0.6476, 0.5099], ["Zr", 0.5674, 0.785, 0.2712], ["O", 0.6761, 0.374, 0.4413], ["O", 0.0693, 0.7278, 0.3444], ["Zr", 0.482, 0.9888, 0.3771], ["O", 0.0393, 0.3862, 0.8674], ["Zr", 0.9018, 0.7413, 0.3162], ["Zr", 0.2911, 0.9292, 0.8321], ["Er", 0.6328, 0.8502, 0.6316], ["O", 0.0618, 0.6954, 0.4524], ["O", 0.8175, 0.5638, 0.6547], ["O", 0.5771, 0.0866, 0.5375], ["O", 0.4294, 0.5784, 0.2743], ["Zr", 0.2465, 0.4548, 0.3115], ["Zr", 0.262, 0.771, 0.6926], ["O", 0.1219, 0.1973, 0.6902], ["Zr", 0.659, 0.6711, 0.5302], ["O", 0.2942, 0.2766, 0.4177], ["O", 0.3203, 0.8155, 0.4149], ["Zr", 0.1443, 0.016, 0.7079], ["Zr", 0.2544, 0.1294, 0.36], ["O", 0.5746, 0.0208, 0.6356], ["Zr", 0.8415, 0.0339, 0.7506], ["O", 0.3567, 0.1313, 0.8694], ["Zr", 0.9235, 0.583, 0.724], ["Zr", 0.1398, 0.6264, 0.3907], ["O", 0.7427, 0.7974, 0.304], ["O", 0.4226, 0.8425, 0.2339], ["O", 0.3405, 0.9921, 0.3258], ["O", 0.614, 0.9668, 0.7343], ["O", 0.0139, 0.7497, 0.2379], ["O", 0.9498, 0.2664, 0.6206], ["O", 0.8281, 0.9732, 0.677], ["O", 0.1963, 0.6108, 0.3069], ["Er", 0.972, 0.7423, 0.5909], ["Er", 0.9768, 0.0694, 0.6051], ["O", 0.5475, 0.228, 0.627], ["O", 0.4837, 0.0652, 0.789], ["Zr", 0.6773, 0.9836, 0.5072], ["Er", 0.8901, 0.4865, 0.4881], ["O", 0.2309, 0.4465, 0.747], ["Zr", 0.539, 0.2496, 0.5025], ["O", 0.1902, 0.7902, 0.6187], ["Zr", 0.9188, 0.8041, 0.8094], ["O", 0.5669, 0.7922, 0.5461], ["O", 0.8449, 0.7491, 0.3929], ["Er", 0.215, 0.8053, 0.2777], ["Zr", 0.2333, 0.6305, 0.5747], ["Zr", 0.0609, 0.3611, 0.6842], ["O", 0.7986, 0.8818, 0.4777], ["O", 0.0337, 0.324, 0.2775], ["O", 0.1884, 0.2424, 0.3144], ["O", 0.7261, 0.3558, 0.5482], ["O", 0.297, 0.1594, 0.7614], ["O", 0.9607, 0.4259, 0.4083], ["O", 0.5594, 0.6325, 0.4458], ["O", 0.9409, 0.2463, 0.7544], ["O", 0.338, 0.9916, 0.6847], ["O", 0.0007, 0.9901, 0.7707], ["O", 0.4612, 0.2756, 0.339], ["Zr", 0.3656, 0.4614, 0.4517], ["Zr", 0.6528, 0.3644, 0.3593], ["O", 0.2598, 0.5095, 0.391], ["O", 0.145, 0.9749, 0.4232], ["O", 0.2908, 0.4866, 0.8835], ["O", 0.0579, 0.7945, 0.7347], ["O", 0.7027, 0.326, 0.8409], ["O", 0.2238, 0.4677, 0.6247], ["Er", 0.9627, 0.0867, 0.2933], ["O", 0.0383, 0.5656, 0.5565], ["O", 0.3779, 0.3226, 0.6524], ["O", 0.6427, 0.9888, 0.4265], ["O", 0.753, 0.0798, 0.8285], ["O", 0.3328, 0.8304, 0.5346], ["Zr", 0.5174, 0.2671, 0.8123], ["O", 0.4577, 0.3853, 0.5122], ["O", 0.9794, 0.5004, 0.7853], ["O", 0.5385, 0.5431, 0.7142], ["Zr", 0.9567, 0.8321, 0.4609], ["O", 0.4611, 0.4172, 0.8102], ["O", 0.0872, 0.8806, 0.525], ["O", 0.5648, 0.3129, 0.7314], ["O", 0.2954, 0.5161, 0.5206], ["Er", 0.212, 0.5602, 0.8119], ["O", 0.5642, 0.5428, 0.5966], ["O", 0.832, 0.2004, 0.4853], ["O", 0.4413, 0.0916, 0.4385], ["O", 0.7744, 0.0413, 0.5788], ["O", 0.7637, 0.2713, 0.6844], ["O", 0.0567, 0.9627, 0.3108], ["O", 0.745, 0.6731, 0.8638], ["O", 0.5318, 0.8432, 0.3397], ["O", 0.3931, 0.7475, 0.6464], ["Zr", 0.6007, 0.4303, 0.6527], ["Zr", 0.8739, 0.3059, 0.8241], ["Zr", 0.3182, 0.3777, 0.5795], ["O", 0.8835, 0.0724, 0.3715], ["H", 0.464, 0.924, 0.2109], ["H", 0.736, 0.0491, 0.2169], ["H", 0.9644, 0.6695, 0.2146], ["H", 0.9846, 0.3734, 0.2692], ["H", 0.7279, 0.7151, 0.8949], ["H", 0.1931, 0.4295, 0.8969], ["H", 0.2845, 0.1557, 0.8744], ["H", 0.3536, 0.5454, 0.9115]]}, "definitions": "The barrier for holes is the channel's valence edge less the insulator's, and that for electrons is the insulator's conduction edge less the channel's. By our own rule, the glass's valence edge passes over one filled level for every 20 anions, which in oxides usually puts it 0.2 to 0.7 eV under the highest, and with nitrogen can put it further. Its conduction edge passes over up to as many empty levels that are spread over fewer than ten atoms.", "run_times": ["r²SCAN and HSE06 on the channel in our DFT code, 2 runs (3 to 12 atoms): 8 to 30 s each on 16 vCPUs (AMD EPYC, Intel Xeon).", "melt, quench and vibrations of the glass with PET-MAD, 6 runs (87 atoms): 1,726 to 1,826 s each on 4 vCPUs (AMD EPYC).", "r²SCAN relaxation of the glass in our DFT code, 6 runs (87 atoms): 86 to 186 s each on 16 vCPUs (AMD EPYC).", "levels of the glass in our DFT code, once with HSE06 and twice with dielectric-dependent PBE0, 6 runs (87 atoms): 162 to 444 s each on 16 vCPUs (AMD EPYC, Intel Xeon).", "melt and quench of the film with PET-MAD, 16 runs (128 atoms): 2,053 to 2,733 s each on 4 vCPUs (AMD EPYC).", "relaxation of the sheet on the film with PET-MAD and D3, 16 runs (164 atoms): 289 to 742 s each on 4 vCPUs (AMD EPYC, Intel Xeon).", "r²SCAN+rVV10 relaxation of the stack in our DFT code, 16 runs (164 atoms): 76 to 183 s each on 16 vCPUs (AMD EPYC, Intel Xeon)."]}